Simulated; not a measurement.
{"formula": "C26H24N2O6", "space_group": "P-1", "property": "band gap", "method": {"name": "HSE06, without phonons or spin–orbit coupling, but for the values that name the coupling", "program": "dft", "known_error": ""}, "notes": ["HSE06's band edges were sought on its k-mesh, at points where the ground state's bands lie at or near their edges, and where its own levels pointed to a narrower gap. So a place that symmetry doesn't fix is usually taken from those bands, and is only rough.", "Coordinates of k are in the reciprocal axes of the conventional cell."], "values": {"band_gap_eV": 2.7, "gap_type": "indirect", "valence_top_at": "near k = (−0.23, 0.49, 0.39)", "conduction_bottom_at": "zone-boundary point k = (0.5, 0, −0.5)", "least_direct_gap_eV": 2.73, "least_direct_gap_at": "zone-boundary point k = (0.5, 0, −0.5)", "band_gap_with_spin_orbit_eV": 2.7}, "structure": {"cell": {"a": 7.774, "b": 8.251, "c": 9.692, "alpha": 94, "beta": 110.21, "gamma": 113.14}, "sites": [["C", "2i", 0.0099, 0.2512, 0.4568], ["C", "2i", 0.0293, 0.3434, 0.9838], ["C", "2i", 0.079, 0.2659, 0.6149], ["C", "2i", 0.1122, 0.3887, 0.4], ["C", "2i", 0.1666, 0.6699, 0.0537], ["C", "2i", 0.1964, 0.5154, 0.0386], ["C", "2i", 0.2261, 0.9348, 0.7892], ["C", "2i", 0.2463, 0.4171, 0.7143], ["C", "2i", 0.2876, 0.5451, 0.5004], ["C", "2i", 0.3517, 0.5587, 0.6585], ["C", "2i", 0.3705, 0.1536, 0.2925], ["C", "2i", 0.402, 0.6877, 0.4492], ["C", "2i", 0.4271, 0.1655, 0.4473], ["H", "2i", -0.0024, 0.155, 0.6564], ["H", "2i", 0.0625, 0.3809, 0.2796], ["H", "2i", 0.1029, 0.9236, 0.8239], ["H", "2i", 0.1961, 0.2139, 0.0112], ["H", "2i", 0.2392, 0.0408, 0.2048], ["H", "2i", 0.2961, 0.8035, 0.0942], ["H", "2i", 0.2842, 0.8387, 0.831], ["H", "2i", 0.2989, 0.4302, 0.835], ["H", "2i", 0.3496, 0.5283, 0.0678], ["H", "2i", 0.3483, 0.0727, 0.8352], ["H", "2i", 0.3349, 0.0561, 0.4843], ["H", "2i", 0.354, 0.6786, 0.3288], ["O", "2i", 0.048, 0.1879, 0.9635], ["O", "2i", 0.1574, 0.9047, 0.6282], ["O", "2i", 0.4323, 0.2692, 0.0962], ["N", "2i", 0.4806, 0.286, 0.2417]], "relaxed_in": "r²SCAN+rVV10", "starting_structure": "a measured one from the Crystallography Open Database"}, "ground_state": {"method": "r²SCAN+rVV10", "program": "dft", "energy_above_hull_meV_per_atom": 260, "band_gap_eV": 1.93, "magnetic_order": "none"}, "notes_on_the_results": {"notes": ["Spin–orbit coupling doesn't change the gap in r²SCAN on this structure, and so is taken not to change HSE06's.", "The remaining notes are on the crystal's structure and ground state.", "Its volume ends 5% smaller than in the measured structure from which it began. The calculation leaves out thermal and zero-point expansion."]}, "run_times": {"this_property": ["HSE06 single point with band energies (58 atoms, 3×3×3 k-mesh, bands at 8 k-points): 31 s on 32 vCPUs (Intel Xeon).", "r²SCAN single point, 2 runs (58 atoms): 6 s (3×3×3 k-mesh) and 24 s (80 k-points) on 16 vCPUs.", "r²SCAN single point with band energies, 2 runs (58 atoms, 3×3×3 k-mesh): 13 s (bands at 90 k-points) and 34 s (bands at 30 k-points) on 16 vCPUs.", "r²SCAN+SOC single point with band energies (58 atoms, 3×3×3 k-mesh, with a search for the band edges over many further k-points): 17 s on 16 vCPUs (AMD EPYC).", "Together these used 42 vCPU-minutes.", "Of these, the runs added for a study of the band edges with spin–orbit coupling (methods run: r²SCAN, r²SCAN+SOC) used 25 vCPU-minutes.", "A calculation may also rest on runs that weren't added for it."]}}